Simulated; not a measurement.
{"material": "amorphous SiO₂/largely crystalline HfO₂ with an oxide layer of 50% Ce and 50% Te", "family": "dipole layers between amorphous silica and largely crystalline hafnia", "design": {"dopant": "Ce", "codopant": "Te", "share": 50}, "added_cations_1e14_per_cm2": {"Ce": 3.63, "Te": 3.63}, "method": "Learned potentials made this structure. NEP89 quenched the two films, and PET-MAD relaxed them, and then, with every mass set to 25 u, melted the middle of the stack at 5000 K, held it at 3200 K for 4.5 ps, cooled it to 1400 K in 9 ps and then to 100 K, and relaxed it. r²SCAN at 500 eV (PAW, Γ point, dipole correction) then relaxed it for up to 12 steps, towards 0.12 eV/Å. Atoms tagged 0 stayed where the potentials put them, and those tagged 2 moved as one body. The undoped stacks' and crystalline oxides' values were calculated beforehand in the DFT code, with the same PAW files. A threshold shift is the vacuum step of a blank, which is the same stack with a layer of HfO₂, less this stack's.", "check_against_measurements": "This method missed its check: for six elements, differences between mean shifts were 0.32 V off, where 0.25 was allowed and predicting no change gives 0.44. That supports a large change's direction, and not its size. The other quantities are unchecked. No measured shift was compared for Ce. No measured shift was compared for Te.", "limits": "There is no silicon channel, gate metal or fixed charge, and the layer was put at the interface by hand. The potentials have no explicit long-range electrostatics. PET-MAD's energies favour large dipoles more than r²SCAN's do, so it probably exaggerates differences between layers. The slab's free faces can set its gap. The melt's height is fixed by an assumed volume for each oxide, which the added thickness mostly repeats.", "note": "This is one small glass. Its step scatters from glass to glass by 0.6 to 1.2 V, depending on the layer, so only the mean of many is a prediction. A state's shares are as the DFT code divides it among the atoms, and another division would give other shares.", "zero_of_the_shifts": "The blank only adds HfO₂ to HfO₂, which should shift nothing, yet its vacuum step lies 0.26 ± 0.05 V from that of the stack with no layer, for an unknown cause. So the zero of these shifts is unsure by about that much, and those from the blank were mostly more negative than the measured ones.", "threshold_shift_of_all_cells_V": {"mean": -0.607, "standard_error": 0.07, "cells": 121, "mean_from_the_stack_with_no_layer": -0.352}, "r2SCAN": {"vacuum_step_hafnia_less_silica_eV": -0.906, "slab_gap_eV": 0.721, "highest_filled_state_shares": {"Si": 0.01, "O": 0.94, "Hf": 0.05, "Ce": 0.01, "Te": 0.0}, "lowest_empty_state_shares": {"Si": 0.0, "O": 0.03, "Hf": 0.0, "Ce": 0.96, "Te": 0.0}, "threshold_shift_V": -0.487, "largest_force_left_eV_per_angstrom": 0.113, "dopants": {"Ce": {"effective_coordination_number": 5.12, "oxygen_bond_angstrom": 2.242, "share_of_its_oxygens_on_Si": 0.35, "share_of_its_oxygens_on_Hf": 0.45}, "Te": {"effective_coordination_number": 3.04, "oxygen_bond_angstrom": 1.9, "share_of_its_oxygens_on_Si": 0.31, "share_of_its_oxygens_on_Hf": 0.38}}, "Si_O_Si_bridges": 42, "oxygens_on_one_Si": 12, "O_O_bonds": 0}, "structure_from_the_learned_potentials": {"cell_angstrom": [10.5, 10.5, 30.0], "elements": "Si O O O O O O O O O Si Si O Si O O O O O Si O O Si Si Si O O Si O O O O O Si Si Si Si O O O Si O Si O O Si O Si O O O O O O O Si Si O O Si O Si Si O O Si O O O O O Si Hf Hf O Hf Hf O O O Hf O Hf O O O O O O O O O O O Hf Hf O O O O O O O O O O O Hf O O O Hf O Hf Hf O Hf O O Hf O Hf Hf O O Hf O O Hf O O Hf Hf O Hf O O O Hf O Hf O O Hf Ce O Te O Te O O O O O O O Te O O O Ce O O Ce O Te Ce O", "tags": "010010000000111110100001100110100011110101010110101010110010011000011110111212122212222222211122112221121221121212111212122211122111212111121221111111111111111111111111", "positions_angstrom": [[1.001, 0.464, 6.374], [4.392, 9.991, 10.403], [0.733, 9.462, 5.748], [10.414, 1.648, 6.033], [3.173, 9.116, 12.863], [9.079, 9.995, 8.712], [3.467, 5.588, 7.587], [7.79, 6.24, 5.386], [2.524, 7.428, 5.761], [0.857, 7.606, 7.699], [3.625, 1.691, 6.838], [9.263, 5.832, 5.969], [4.965, 8.653, 15.757], [3.197, 2.713, 13.577], [5.436, 4.495, 10.909], [7.241, 6.452, 11.665], [7.882, 8.444, 13.092], [1.061, 4.887, 7.936], [8.249, 1.158, 12.549], [0.24, 6.236, 8.329], [2.949, 3.075, 7.325], [9.174, 3.035, 8.066], [0.988, 7.881, 6.097], [8.702, 0.073, 18.047], [0.071, 3.372, 13.828], [4.939, 6.402, 5.438], [7.831, 2.153, 6.008], [9.237, 1.881, 11.42], [0.501, 6.537, 9.899], [4.55, 7.909, 7.518], [4.851, 2.065, 10.121], [6.599, 3.22, 8.066], [0.977, 0.293, 7.98], [2.572, 4.368, 8.199], [6.53, 5.609, 10.48], [0.046, 10.397, 9.297], [1.258, 7.775, 10.7], [7.497, 8.986, 10.564], [10.41, 6.859, 5.376], [7.452, 3.686, 13.997], [3.802, 6.824, 6.553], [10.251, 1.014, 10.474], [9.294, 2.764, 6.442], [7.722, 4.882, 9.658], [5.089, 1.95, 6.17], [6.975, 8.059, 11.804], [3.052, 4.072, 9.705], [7.906, 3.385, 9.043], [10.123, 2.906, 12.311], [3.947, 0.714, 8.071], [5.392, 8.27, 12.031], [9.305, 6.053, 7.593], [0.736, 9.184, 10.091], [6.349, 5.993, 7.548], [1.665, 3.035, 13.991], [4.203, 3.454, 10.674], [7.565, 9.588, 9.042], [6.233, 4.165, 5.611], [2.909, 7.816, 10.646], [6.339, 5.727, 5.941], [6.504, 0.295, 8.816], [4.933, 0.615, 9.363], [3.94, 8.813, 11.483], [2.498, 0.951, 5.926], [7.126, 8.416, 8.023], [6.422, 2.822, 6.479], [9.533, 4.225, 5.717], [0.802, 7.536, 12.229], [5.712, 6.837, 9.752], [3.456, 3.256, 12.072], [3.539, 1.163, 13.659], [5.906, 7.376, 8.253], [1.754, 2.8, 20.492], [10.455, 5.301, 19.079], [0.097, 9.108, 20.955], [8.821, 7.043, 24.195], [5.243, 8.337, 20.467], [1.817, 8.297, 22.61], [1.671, 0.284, 15.909], [1.82, 0.322, 22.805], [3.57, 9.709, 23.094], [5.319, 8.297, 22.612], [7.206, 5.292, 19.201], [0.073, 5.893, 24.618], [3.569, 3.086, 24.565], [8.82, 5.57, 22.809], [0.07, 8.333, 24.567], [5.318, 3.046, 22.609], [7.066, 3.085, 24.565], [7.069, 8.335, 24.57], [3.571, 0.646, 24.619], [3.602, 6.99, 20.201], [8.895, 6.448, 19.916], [6.418, 7.156, 19.369], [3.57, 4.458, 23.094], [0.07, 9.708, 23.097], [9.83, 2.684, 15.1], [2.821, 5.721, 14.727], [0.07, 3.084, 24.563], [7.069, 0.646, 24.624], [1.82, 3.048, 22.609], [10.103, 5.52, 17.062], [8.797, 3.996, 18.85], [3.57, 5.895, 24.621], [5.058, 9.217, 18.645], [8.819, 8.297, 22.612], [5.322, 0.322, 22.805], [8.793, 2.605, 20.522], [6.36, 1.028, 14.76], [5.319, 5.572, 22.806], [2.14, 9.407, 18.707], [7.069, 9.708, 23.099], [7.397, 10.375, 17.099], [1.821, 7.042, 24.192], [3.592, 5.225, 19.019], [1.956, 1.553, 18.452], [5.4, 2.76, 20.52], [8.819, 0.321, 22.81], [7.067, 9.238, 20.962], [5.32, 1.793, 24.192], [3.411, 4.156, 17.09], [8.82, 1.793, 24.194], [5.319, 7.043, 24.195], [7.068, 5.896, 24.619], [3.555, 4.226, 20.922], [3.719, 0.377, 18.832], [3.534, 1.684, 20.441], [0.07, 0.645, 24.619], [1.821, 1.794, 24.192], [2.05, 8.112, 15.759], [4.313, 6.527, 17.492], [1.953, 8.306, 20.414], [7.068, 4.459, 23.094], [9.956, 8.293, 15.098], [0.071, 4.458, 23.093], [0.12, 1.742, 20.659], [5.386, 4.32, 19.089], [0.992, 7.076, 19.101], [8.804, 8.338, 20.468], [1.822, 5.572, 22.802], [6.087, 1.38, 16.884], [3.566, 8.336, 24.564], [8.819, 3.047, 22.61], [5.886, 7.736, 17.282], [8.49, 4.448, 16.078], [7.048, 5.817, 17.23], [8.26, 9.141, 14.829], [5.448, 1.56, 18.794], [0.943, 1.727, 16.828], [7.444, 7.819, 15.83], [3.591, 9.55, 20.898], [7.028, 1.782, 20.997], [1.744, 4.29, 19.02], [8.542, 1.291, 18.994], [10.057, 0.32, 17.109], [7.046, 3.076, 16.705], [4.296, 5.047, 15.716], [10.305, 4.972, 14.033], [4.18, 0.678, 16.8], [4.292, 3.416, 14.572], [3.61, 9.909, 14.89], [7.094, 4.306, 20.986], [0.051, 4.302, 20.944], [1.04, 6.777, 14.144], [9.063, 9.073, 18.582], [6.666, 2.175, 13.291], [0.751, 8.596, 17.196], [8.126, 2.503, 10.386]]}, "structure_after_r2SCAN": {"cell_angstrom": [10.5, 10.5, 30.0], "elements": "Si O O O O O O O O O Si Si O Si O O O O O Si O O Si Si Si O O Si O O O O O Si Si Si Si O O O Si O Si O O Si O Si O O O O O O O Si Si O O Si O Si Si O O Si O O O O O Si Hf Hf O Hf Hf O O O Hf O Hf O O O O O O O O O O O Hf Hf O O O O O O O O O O O Hf O O O Hf O Hf Hf O Hf O O Hf O Hf Hf O O Hf O O Hf O O Hf Hf O Hf O O O Hf O Hf O O Hf Ce O Te O Te O O O O O O O Te O O O Ce O O Ce O Te Ce O", "tags": "010010000000111110100001100110100011110101010110101010110010011000011110111212122212222222211122112221121221121212111212122211122111212111121221111111111111111111111111", "positions_angstrom": [[1.001, 0.464, 6.374], [4.413, 9.944, 10.324], [0.733, 9.462, 5.748], [10.414, 1.648, 6.033], [3.114, 9.204, 12.708], [9.079, 9.995, 8.712], [3.467, 5.588, 7.587], [7.79, 6.24, 5.386], [2.524, 7.428, 5.761], [0.857, 7.606, 7.699], [3.625, 1.691, 6.838], [9.263, 5.832, 5.969], [5.22, 8.766, 15.362], [3.273, 2.772, 13.475], [5.49, 4.473, 10.859], [7.246, 6.46, 11.661], [7.815, 8.43, 13.117], [1.061, 4.887, 7.936], [8.339, 1.156, 12.467], [0.24, 6.236, 8.329], [2.949, 3.075, 7.325], [9.174, 3.035, 8.066], [0.988, 7.881, 6.097], [8.862, 0.462, 17.737], [0.145, 3.399, 13.685], [4.939, 6.402, 5.438], [7.831, 2.153, 6.008], [9.316, 1.87, 11.344], [0.479, 6.522, 9.9], [4.55, 7.909, 7.518], [4.84, 2.051, 10.126], [6.599, 3.22, 8.066], [0.977, 0.293, 7.98], [2.572, 4.368, 8.199], [6.563, 5.614, 10.464], [0.064, 10.355, 9.28], [1.259, 7.736, 10.712], [7.484, 8.999, 10.568], [10.41, 6.859, 5.376], [7.585, 3.736, 13.686], [3.802, 6.824, 6.553], [10.318, 1.011, 10.412], [9.294, 2.764, 6.442], [7.76, 4.888, 9.649], [5.089, 1.95, 6.17], [6.947, 8.063, 11.797], [3.075, 4.094, 9.683], [7.906, 3.385, 9.043], [10.239, 2.896, 12.187], [3.947, 0.714, 8.071], [5.356, 8.254, 12.004], [9.305, 6.053, 7.593], [0.726, 9.145, 10.098], [6.349, 5.993, 7.548], [1.734, 3.059, 13.942], [4.227, 3.475, 10.631], [7.565, 9.588, 9.042], [6.233, 4.165, 5.611], [2.907, 7.761, 10.587], [6.339, 5.727, 5.941], [6.504, 0.295, 8.816], [4.94, 0.613, 9.346], [3.925, 8.79, 11.394], [2.498, 0.951, 5.926], [7.126, 8.416, 8.023], [6.422, 2.822, 6.479], [9.533, 4.225, 5.717], [0.845, 7.482, 12.245], [5.724, 6.834, 9.749], [3.441, 3.402, 12.01], [3.644, 1.235, 13.422], [5.906, 7.376, 8.253], [1.927, 3.081, 20.134], [10.656, 5.607, 18.623], [0.306, 9.383, 20.611], [9.029, 7.3, 23.836], [5.439, 8.584, 20.117], [2.025, 8.554, 22.251], [1.803, 0.441, 15.642], [2.028, 0.579, 22.446], [3.778, 9.966, 22.735], [5.528, 8.554, 22.253], [7.407, 5.546, 18.844], [0.281, 6.15, 24.259], [3.778, 3.343, 24.206], [9.028, 5.827, 22.449], [0.278, 8.59, 24.208], [5.526, 3.304, 22.25], [7.274, 3.342, 24.205], [7.277, 8.592, 24.211], [3.779, 0.903, 24.26], [3.768, 7.248, 19.836], [9.078, 6.74, 19.488], [6.532, 7.339, 19.032], [3.778, 4.715, 22.735], [0.278, 9.965, 22.737], [9.886, 2.755, 14.971], [2.898, 5.762, 14.565], [0.279, 3.342, 24.204], [7.277, 0.903, 24.264], [2.028, 3.305, 22.25], [10.403, 5.954, 16.582], [9.022, 4.335, 18.339], [3.779, 6.152, 24.262], [5.237, 9.428, 18.283], [9.027, 8.554, 22.253], [5.53, 0.579, 22.445], [9.008, 2.943, 20.172], [6.415, 1.134, 14.489], [5.527, 5.829, 22.446], [2.311, 9.659, 18.375], [7.278, 9.965, 22.739], [7.59, 10.783, 16.762], [2.03, 7.299, 23.833], [3.807, 5.445, 18.704], [2.11, 1.796, 18.164], [5.61, 2.974, 20.175], [9.027, 0.578, 22.45], [7.266, 9.466, 20.597], [5.529, 2.05, 23.833], [3.71, 4.263, 16.866], [9.028, 2.05, 23.835], [5.527, 7.3, 23.835], [7.276, 6.153, 24.259], [3.736, 4.488, 20.575], [3.866, 0.614, 18.556], [3.712, 1.958, 20.126], [0.279, 0.902, 24.26], [2.029, 2.052, 23.833], [2.15, 8.24, 15.604], [4.47, 6.689, 17.108], [2.154, 8.557, 20.084], [7.276, 4.716, 22.735], [10.139, 8.62, 14.838], [0.279, 4.716, 22.734], [0.301, 2.023, 20.327], [5.611, 4.547, 18.789], [1.102, 7.409, 18.774], [9.02, 8.601, 20.138], [2.031, 5.83, 22.443], [6.143, 1.637, 16.544], [3.774, 8.593, 24.205], [9.027, 3.304, 22.251], [6.03, 7.96, 16.966], [8.572, 4.624, 15.776], [7.227, 6.024, 16.847], [8.424, 9.422, 14.624], [5.615, 1.743, 18.484], [1.166, 1.958, 16.505], [7.792, 8.229, 15.87], [3.794, 9.816, 20.527], [7.26, 2.043, 20.635], [1.927, 4.596, 18.647], [8.735, 1.753, 18.578], [10.256, 0.627, 16.85], [7.007, 3.376, 16.345], [4.468, 5.18, 15.45], [10.333, 4.99, 13.834], [4.278, 0.836, 16.508], [4.395, 3.448, 14.447], [3.689, 9.986, 14.667], [7.385, 4.562, 20.613], [0.217, 4.588, 20.539], [1.038, 6.786, 14.222], [9.204, 9.478, 18.322], [6.747, 2.248, 13.026], [0.824, 8.91, 16.966], [8.154, 2.493, 10.367]]}, "run_times": ["melt and quench of 2 cells with the learned potential PET-MAD, 64 runs (168 atoms): 3,313 to 7,117 s each on 4 vCPUs (AMD EPYC).", "r²SCAN relaxation, 127 runs (168 atoms): 425 to 18,325 s each on 16 vCPUs (AMD EPYC, Intel Xeon).", "HSE06 single point, 4 runs (168 atoms): 764 to 3,109 s each on 16 vCPUs (AMD EPYC, Intel Xeon)."]}